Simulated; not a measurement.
{"title": "Selective deposition: a molecule's loss from a full layer of HBpin [pinacolborane] on bare Mo(110), by heat", "notation": "A star marks what is bound to the surface. Where an atom or a bond is called the face's, it may be the layer's.", "scope": "Only a few sorts of loss were searched, and “the by-product” is whatever leaves the layer. The molecule's going back as it came isn't among them. What a scission leaves on the metal wasn't followed further. No other isomer of what leaves was searched.", "series": [{"series": "Selective deposition: a molecule's loss from a layer of HBpin [pinacolborane] on each surface, by heat", "what_changes": "the surface"}, {"series": "Selective deposition: a molecule's loss from a layer of each inhibitor on bare Mo(110), by heat", "what_changes": "the inhibitor"}], "method": {"slab": "The slab was cut from the bulk crystal, with 4 atomic layers. The lowest 2 are held at the bulk's places. Its pattern was then repeated in a wider cell. It carries a layer of BC₆H₁₂O₂ from HBpin, held by C–Mo, B–Mo and O–Mo bonds (HBpin → BC₆H₁₂O₂* + ½ H₂), with 4 in the cell, or 2.6 per nm². Learned potentials proposed that packing, and it's full by our own criterion. For each sort of loss up to three molecules were tried, from the half that the potential finds better held (or the nearest pairs, for a disulfide), and the easiest is given. A weaker one may go sooner, and the last ones later. For this record DFT relaxed all but the 44 held atoms of the slab's 172 (Mo₈₈B₄C₂₄H₄₈O₈), in a periodic cell of 12.96 by 13.34 Å at 117° (1.54 nm²) that is 27.5 Å high.", "dft": "Plane-wave PAW DFT, with a cutoff of 540 eV (around which the plane waves fade out), a 2×2 mesh of k-points shifted from Γ by 0.5 and 0.5 of a step, Gaussian smearing of 0.2 eV and a dipole correction. Structures were converged on r²SCAN+rVV10's own forces, to 0.03 eV/Å unless a doubt says otherwise, by our optimiser, in which a learned potential only chooses the next point. Each energy is then a single point with a search for lower electronic states, magnetic ones included. The values in optB88-vdW, rev-vdW-DF2 and RPBE are such single points on r²SCAN+rVV10's structures, and not those methods' own minima or saddles. RPBE has no dispersion term, so can put a state that dispersion binds, as it does a large adsorbed molecule, far too high.", "search_for_reactions": "The sorts of reaction were chosen by rule, from the molecule's groups and the face's sites. Each was searched with the potential PET-MAD (PET-MAD-S 1.6, learned from r²SCAN without spin), with D3(BJ) added, from many conformers at a few sites of each kind, by climbing from half-made bonds and by driving them. DFT followed the likeliest paths of the likeliest sorts, going by their tops and by how firmly their products are held. A product is its own path's, and a lower one may lie at another site. A saddle has a negative curvature in DFT, and was followed down on both sides. No barrier was searched for between the layer and a path's own start. A lower path, or another reaction altogether, may exist.", "warnings": "The optimiser's points go through the program's interface for dynamics, which can warn of a trajectory's energy whenever the search jumps to an unrelated structure. A real change of electronic state at a given structure shows against its single point, and is then listed as a doubt.", "states": "All of these are r²SCAN+rVV10's, unless a key names another method. An atom's number is its place in the cell, and a bonded neighbour is any atom within about 1.3 times the sum of the covalent radii, which at a saddle can be a mere contact. Energies count from the surface before the step, with any arriving gas far away. An imaginary wavenumber is from DFT's curvature along a direction that the optimiser's model gave, so its size is a lower limit. The dipole is the whole cell's, and is positive where its positive end is on top. Lists of vibrations hold the other atoms still, and so can give a smaller imaginary one. Positions are those of the molecule and the atoms that hold it, with the vacuum along +z."}, "known_errors": ["This method's transition states missed our check against measurements: r²SCAN+rVV10 put 18 of 19, mostly of small molecules on silicon and metals, lower against the gas than experiments do, and was off by 0.38 eV on average (76% of their mean size, or 3.7 decades in a rate at 250 °C), and rev-vdW-DF2 by 0.30 eV (59%). A second check judged r²SCAN+rVV10's mean errors by pass marks that we fixed beforehand. Its measurements are mostly of small molecules, and its desorptions mostly of weakly bound ones, near 200 K. The 55 free-energy barriers to desorption from metals were 22% off, mostly too high, which passes, but is no better than guessing one value for all (rev-vdW-DF2 was 30% off, mostly too low, and misses). Without Au and Ag r²SCAN+rVV10's error is 32%, which would miss. The 31 on bare oxides and graphite were 18% off, which passes (rev-vdW-DF2 was 29% off, and misses). The 20 prefactors of desorption were 1.5 decades off, mostly too high, which only just passes, but is no better than guessing one value for all. The 16 free-energy barriers to a first reaction on metals were 26% off, mostly too low, which misses (rev-vdW-DF2 was 26% off, mostly too low, and misses). The 14 free-energy barriers to a layer's decomposition on metals were 51% off, mostly too high, which misses, and is no better than guessing one value for all (rev-vdW-DF2 was 50% off, and misses). The worst was four times too high, in a perfect layer that left its fragments no free site, and 3 more layers gave no value. The 10 chances that a precursor reacts at a collision were 4.2 decades off, too high in 8, which misses, and is no better than guessing one value for all (rev-vdW-DF2 was 4.0 decades off, too high in 8, and misses). About half of those references are our estimates from the dose that saturates a face, whereas the calculation is for its best site. The 12 chances that H₂ or CH₄ reacts at a collision with a metal were 1.6 decades off, too high in 12, which passes (rev-vdW-DF2 was 1.0 decades off, too high in 10, and passes). The 43 full layers' densities were 27% off, which misses. On metals the outcome was right for 42 of 43 molecules that react on heating, and 18 of 27 that leave whole, which misses. Another 5 of its slowest cases hadn't ended. No rate was checked for a precursor of Mo, Ru or Hf, on a native oxide, or for any precursor on a layer.", "Outside the rates, energies are electronic ones, extrapolated to no smearing, with no zero-point, thermal or entropy terms and no spin–orbit coupling. They hold for this slab and coverage, and the slab's size wasn't varied for this case.", "The layer is one small, perfect patch, and its neighbours' rearranging adds noise to every energy. A molecule beside a gap, a step or an earlier loss may go much sooner. One that has made further bonds to the face or to its neighbours, which this layer leaves out, may go much later.", "These are calculated steps on ideal slabs, and no forecast of whether or where a film grows, even where the methods agree. A rule that we built on such steps called 22 of 50 published cases of selective deposition rightly (44%), where always saying “no selectivity” gets 25."], "doubts": ["Some of these results are doubtful; see the notes after them."], "reactions": [{"sort": "B–H scission", "equation": "C₆H₁₂BO₂* → H* + C₆H₁₁BO₂*", "reacting_bonds": {"where_the_path's_search_began": "with the H brought to a MoH bonded to one B and ten Mo, for the first molecule that was tried", "bonds_to_break": ["B131–H132"], "pairs_that_the_search_drew_together": ["H132–Mo77"]}, "outcome": "One saddle was found on the path.", "values": [{"quantity": "energy of the highest saddle, from the surface before it", "eV": {"r²SCAN+rVV10": 0.78, "optB88-vdW": 0.76, "rev-vdW-DF2": 0.75, "RPBE": 0.75}, "agreement": "The slab's 3 methods with dispersion agree on the sign, and span 0.03 eV, or 4% of r²SCAN+rVV10's value. RPBE, without dispersion, has the same sign as r²SCAN+rVV10."}, {"quantity": "reaction energy with all the products on the surface, from the surface before it", "eV": {"r²SCAN+rVV10": 0.34, "optB88-vdW": 0.37, "rev-vdW-DF2": 0.35, "RPBE": 0.34}, "agreement": "The slab's 3 methods with dispersion agree on the sign, and span 0.03 eV, or 9% of r²SCAN+rVV10's value. RPBE, without dispersion, has the same sign as r²SCAN+rVV10."}], "states": [{"state": "the path's start", "is": "a minimum", "energy_eV": 0.0, "lengths_Å": {"B131–H132": 1.29, "H132–Mo77": 1.97}}, {"state": "the saddle", "is": "a saddle", "energy_eV": 0.78, "lengths_Å": {"B131–H132": 2.36, "H132–Mo77": 1.74}, "imaginary_wavenumber_per_cm": 574, "bonded_neighbours_Å": {"Mo77": "H132 1.74, B131 2.27, 10 Mo at 2.69 to 3.24", "B131": "O140 1.43, O133 1.43, Mo77 2.27, Mo82 2.38, Mo81 2.48", "H132": "Mo77 1.74"}, "bader_charges_e": {"Mo77": 0.31, "B131": 1.08, "H132": -0.31}, "work_function_eV": 2.58, "dipole_e_Å": 1.93}, {"state": "the path's end", "is": "a minimum", "energy_eV": 0.34, "lengths_Å": {"B131–H132": 3.29, "H132–Mo77": 1.97}, "bonded_neighbours_Å": {"Mo77": "H132 1.97, B131 2.26, 10 Mo at 2.66 to 3.30", "B131": "O140 1.44, O133 1.44, Mo77 2.26, Mo82 2.39", "H132": "Mo73 1.95, Mo72 1.95, Mo77 1.97"}, "bader_charges_e": {"Mo77": 0.33, "B131": 0.99, "H132": -0.45}, "work_function_eV": 2.59, "dipole_e_Å": 1.91, "other_bonds_since_the_reactants": "Mo72–H132 and Mo73–H132 formed"}], "vibrations_at_its_top": {"method": "r²SCAN+rVV10, harmonic, with imaginary wavenumbers written as negative", "moving_atoms": "HB", "zero_point_energy_less_the_reactants_eV": -0.11, "wavenumbers_per_cm": [1775, 862, 823, 483, 384, -573]}, "positions_Å": {"the saddle": "Mo77 -1.17 10.25 12.64; Mo81 -3.39 12.45 12.65; Mo82 -3.82 9.62 12.54; B131 -2.65 10.74 14.29; H132 -0.45 9.91 14.19; O133 -3.05 11.97 14.90; O140 -3.55 9.74 14.77", "the path's end": "Mo72 1.49 10.74 12.73; Mo73 1.20 8.02 12.66; Mo77 -1.21 10.28 12.64; Mo82 -3.82 9.63 12.56; B131 -2.65 10.74 14.32; H132 0.30 9.47 13.60; O133 -3.08 11.98 14.91; O140 -3.58 9.74 14.78"}}], "rates": {"about": "Rates are by transition-state theory, from each named method's energies on r²SCAN+rVV10's structures, with a value for each temperature. The spread is the range of the methods' logarithms. rev-vdW-DF2 and optB88-vdW are close kin, so their agreement shows little. Gases are ideal, with their translation, rigid rotation, symmetry number and spin. Calculated vibrations are r²SCAN+rVV10's harmonic ones, of the whole molecule and of the surface's light atoms that it engages. A small imaginary one counts as real, and any under 50 cm⁻¹ is raised to that. “At once” marks a constant over kT/h, about 10¹³ s⁻¹, where this theory fails and no spread is given. A reaction's rate is how fast an unreacted site is converted for good, if that were its only reaction. A product can fall back until its by-product leaves, or until a further step uses it up, which is assumed to take a second. Only the time that a site spends unreacted is counted, so a rate can exceed that step's. An H atom that splits off an arriving molecule on a metal is assumed not to return. Tunnelling, other conformers and a weakly bound molecule's free gliding are left out, so the spread isn't the whole error. These are single steps on an ideal face, and not rates of growth.", "celsius": [150, 250, 350, 450], "reactions": [{"equation": "C₆H₁₂BO₂* → H* + C₆H₁₁BO₂*", "note": "By r²SCAN+rVV10 at 150 °C its H could return within a second, so its rate holds only if that H is carried off.", "vibrations": "calculated", "over_its_transition_state": {"log10_prefactor_per_second_at_250_C": 13.7, "arrhenius_activation_energy_eV_at_250_C": {"r²SCAN+rVV10": 0.73, "rev-vdW-DF2": 0.69, "optB88-vdW": 0.7}, "log10_rate_constant_per_second": {"r²SCAN+rVV10": [5.0, 6.7, 7.8, 8.6], "rev-vdW-DF2": [5.4, 7.0, 8.1, 8.8], "optB88-vdW": [5.3, 6.9, 8.0, 8.8], "spread": [0.4, 0.3, 0.3, 0.2]}}, "log10_reverse_rate_constant_per_second": {"r²SCAN+rVV10": [8.4, 9.4, 10.1, 10.6], "rev-vdW-DF2": [8.9, 9.8, 10.4, 10.9], "optB88-vdW": [9.1, 10.0, 10.6, 11.0], "spread": [0.7, 0.6, 0.5, 0.4]}, "log10_rate_per_site_per_second": {"r²SCAN+rVV10": [5.0, 6.7, 7.8, 8.6], "rev-vdW-DF2": [5.4, 7.0, 8.1, 8.8], "optB88-vdW": [5.3, 6.9, 8.0, 8.8], "spread": [0.4, 0.3, 0.3, 0.2]}}]}, "notes_on_the_results": {"doubts": ["In C₆H₁₂BO₂* → H* + C₆H₁₁BO₂* nothing was followed to the gas. Its products lie where the path ended, which may be far above their lowest places. So the molecule may decompose nearly as fast as it crosses that top.", "These values are of a less likely isomer than the layer that was calculated later, which is a layer of BC₆H₁₂O₂ from HBpin, held by B–Mo and O–Mo bonds, with 4 in the cell."]}, "run_times": ["r²SCAN+rVV10 relaxation, with the learned potential PET-MAD choosing the steps (172 atoms): 392 s on 16 vCPUs (Intel Xeon).", "r²SCAN+rVV10 single point, with a search for lower electronic states, 4 runs (172 atoms): 1,252 to 5,199 s each on 16 vCPUs (AMD EPYC, Intel Xeon).", "search for the step's paths with the learned potential PET-MAD and D3(BJ) (172 atoms): 2,675 s on 32 vCPUs (Intel Xeon).", "r²SCAN+rVV10 search for saddles and their ends in the DFT code, with the learned potential PET-MAD choosing the steps (172 atoms): 3,404 s on 16 vCPUs (AMD EPYC).", "rev-vdW-DF2 single point, with a search for lower electronic states (172 atoms): 1,166 s on 16 vCPUs (Intel Xeon).", "optB88-vdW single point, with a search for lower electronic states (172 atoms): 911 s on 16 vCPUs (AMD EPYC).", "RPBE single point, with a search for lower electronic states (172 atoms): 2,744 s on 16 vCPUs (Intel Xeon).", "rev-vdW-DF2 single points on 2 structures in the DFT code, with a search for lower electronic states (172 atoms): 2,725 s on 16 vCPUs (Intel Xeon).", "optB88-vdW single points on 2 structures in the DFT code, with a search for lower electronic states (172 atoms): 3,331 s on 16 vCPUs (Intel Xeon).", "RPBE single points on 2 structures in the DFT code, with a search for lower electronic states (172 atoms): 4,021 s on 16 vCPUs (Intel Xeon).", "r²SCAN+rVV10 force constants by finite differences in the DFT code, 3 runs (172 atoms): 850 to 2,416 s each on 16 vCPUs (AMD EPYC, Intel Xeon)."]}